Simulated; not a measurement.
{"formula": "Zr2Pt2AlSb", "space_group": "I-42d", "property": "lattice thermal conductivity", "of": {"temperature_K": 600}, "method": {"name": "the phonons' Boltzmann equation with three-phonon, four-phonon and isotope scattering, and wave-like tunnelling between branches, on forces from r²SCAN", "program": "The DFT code, phono3py 4.13 and FourPhonon 1.3, with our own scripts for the force constants", "known_error": "In our test of r²SCAN near 300 K on 44 crystals that are bonded in three dimensions, it lay typically 13% above single crystals' measured values and 50% above polycrystals', and one in ten was off by a factor of 2."}, "notes": ["The crystal is taken as perfectly ordered, and any mixing of its elements on one kind of site, as in a solid solution, would usually lower the conductivity, and greatly if their masses differ widely.", "The conductivity is a mean over directions, for the perfect lattice as it is at 0 K, whether or not that survives to this temperature.", "The force constants were fitted to the forces in 118 randomly displaced supercells, with Born charges found by perturbation theory with r²SCAN.", "The strongest bonds set the cubic forces' share, which says little of a loosely held atom.", "The carriers' medians are weighted by the heat that each mode carries, and that of the free path needn't be the product of the other two. These medians follow whichever modes still carry the heat, so more scattering can raise them.", "Branches are counted from the lowest at each wavevector.", "The phonons' mesh has 810 wavevectors, and a listed mode's share of the heat is that of all its equivalent wavevectors together. The modes nearest Γ also stand for the longer waves that the mesh misses, so their shares, and those of the lowest frequencies, depend on the mesh.", "Tunnelling between branches is in the conductivity, and is left out of the shares of the heat and of the medians.", "Wavevectors q are in the reciprocal axes of the conventional cell.", "The values leave out spin–orbit coupling.", "The remaining notes are on the crystal's structure and ground state.", "In an intermetallic compound, boride, carbide or silicide of a transition metal, the gap in r²SCAN can be too wide as well as too narrow.", "With spin–orbit coupling a gap in r²SCAN is usually too narrow, so it needn't be nearer the real one than the gap without."], "values": {"conductivity_W_per_m_K": 6.0, "conductivity_by_axis_W_per_m_K": {"a": 6.0, "b": 6.0, "c": 5.9}, "isotopically_pure_conductivity_W_per_m_K": 6.0, "conductivity_in_100_nm_grains_W_per_m_K": 3.7, "conductivity_by_axis_within_one_100_nm_grain_W_per_m_K": {"a": 3.8, "b": 3.8, "c": 3.7}, "frequency_below_which_heat_is_carried_in_100_nm_grains_cm-1": {"50%": 65, "90%": 124}, "percent_of_heat_by_the_lowest_three_branches_in_100_nm_grains": 68, "lattice_thermal_diffusivity_mm2_per_s": 3.0, "isochoric_heat_capacity_MJ_per_m3_K": 1.96, "heat_carriers": {"median_free_path_nm": 48, "median_speed_km_per_s": 2.5, "median_lifetime_ps": 17, "percent_of_heat_capacity_that_carries_half_the_heat": 1.0}, "frequency_below_which_heat_is_carried_cm-1": {"50%": 51, "90%": 107}, "percent_of_heat_by_frequency_cm-1": {"0 to 20": 7, "20 to 40": 29, "40 to 60": 23, "60 to 80": 19, "80 to 100": 10, "100 to 120": 6, "120 to 140": 2, "140 to 160": 2, "over 160": 3}, "percent_of_heat_by_branch": {"1": 26, "2": 20, "3": 33, "4": 3, "5": 2, "6": 1, "7 to 36": 14}, "modes_that_carry_the_most_heat": [{"branch": 3, "at": "q = (1/9, 0, 0)", "equivalent_wavevectors": 4, "frequency_cm-1": 28, "speed_km_per_s": 4.7, "lifetime_ps": 110, "percent_of_heat": 7.0}, {"branch": 3, "at": "q = (1/9, 0, 1/5)", "equivalent_wavevectors": 8, "frequency_cm-1": 39, "speed_km_per_s": 4.7, "lifetime_ps": 42, "percent_of_heat": 4.2}, {"branch": 3, "at": "q = (0, 0, 1/5)", "equivalent_wavevectors": 2, "frequency_cm-1": 25, "speed_km_per_s": 4.7, "lifetime_ps": 140, "percent_of_heat": 3.7}, {"branch": 3, "at": "q = (1/9, 1/9, 1/5)", "equivalent_wavevectors": 8, "frequency_cm-1": 48, "speed_km_per_s": 4.7, "lifetime_ps": 26, "percent_of_heat": 2.3}, {"branch": 1, "at": "q = (1/9, 0, 1/5)", "equivalent_wavevectors": 8, "frequency_cm-1": 19, "speed_km_per_s": 2.4, "lifetime_ps": 83, "percent_of_heat": 2.2}, {"branch": 3, "at": "q = (1/9, 1/9, 0)", "equivalent_wavevectors": 4, "frequency_cm-1": 41, "speed_km_per_s": 4.7, "lifetime_ps": 34, "percent_of_heat": 1.8}, {"branch": 3, "at": "q = (2/9, 1/9, 1/5)", "equivalent_wavevectors": 16, "frequency_cm-1": 67, "speed_km_per_s": 4.2, "lifetime_ps": 14, "percent_of_heat": 1.7}, {"branch": 2, "at": "q = (1/9, 0, 1/5)", "equivalent_wavevectors": 8, "frequency_cm-1": 22, "speed_km_per_s": 2.7, "lifetime_ps": 46, "percent_of_heat": 1.5}], "heat_capacity_weighted_anharmonic_linewidth_percent_of_frequency": 1.2, "cubic_forces_at_classical_thermal_displacements_percent_of_harmonic": 18, "four_phonon_percent_of_heat_carrying_phonons_scattering": 6, "tunnelling_percent_of_conductivity": 5}, "structure": {"cell": {"a": 6.3, "c": 12.602}, "sites": [["Zr", "8c", 0, 0, 0.2459], ["Pt", "8d", 0.2382, 0.25, 0.125], ["Al", "4a", 0, 0, 0], ["Sb", "4b", 0, 0, 0.5]], "relaxed_in": "r²SCAN", "starting_structure": "a calculated one from the Open Quantum Materials Database"}, "ground_state": {"method": "r²SCAN", "program": "dft", "energy_above_hull_meV_per_atom": 0, "magnetic_order": "none"}, "notes_on_the_results": {"notes": ["The conductivity would be 7% higher without four-phonon scattering, and unchanged in the relaxation-time approximation.", "Our own correction for the longest sound waves, which phono3py's mesh samples poorly, gives 11% of the conductivity.", "The grains' walls are taken to scatter every phonon. The conductivity in grains includes 0.31 W/(m K) of tunnelling, which was calculated again with the walls' scattering added to the modes' widths. The values by axis within one grain include tunnelling.", "Tunnelling isn't calculated again for the mean values without four-phonon scattering and with one isotope of each element, but is held at 0.31 W/(m K).", "By the fitted force constants, the lowest optical mode at Γ is 97 cm⁻¹, with 79% of its kinetic energy on Pt, 11% on Sb and 10% on Zr; and the lowest mode of the waves that double the cell, at the zone-boundary point q = (0, 0, 1), is 66 cm⁻¹, moving the atoms mostly perpendicular to c, with 62% of its kinetic energy on Pt, 20% on Zr and 15% on Sb. A mode can be low because its atoms are heavy, so these shares needn't show which atom is held most loosely.", "A separate calculation of its harmonic spectrum, by frozen waves, found no imaginary mode at its own wavevectors."]}, "run_times": {"this_property": ["Drawing of randomly displaced supercells: 1 s on 4 vCPUs (Intel Xeon).", "r²SCAN single point, 112 runs: from 9 s (36 atoms, 12 k-points) to 74 s (60 atoms, 16 k-points) on 16 vCPUs (AMD EPYC), summing to 39 min.", "r²SCAN single point, 10 runs (36 atoms, 9 k-points): 22 to 34 s each on 4 vCPUs (AMD EPYC), summing to 4.7 min.", "r²SCAN DFPT permittivity and Born charges with their ground state (12 atoms, 5×5×5 k-mesh, further k-points of its own for the field's response): 23 s on 16 vCPUs (AMD EPYC).", "phono3py and FourPhonon, phonon Boltzmann transport with three-phonon scattering and randomly sampled four-phonon processes, after a fit of force constants to given forces (12 atoms, 810 three-phonon q-points): 3.5 min on 16 vCPUs (Intel Xeon).", "Together these used 12 vCPU-hours."]}}